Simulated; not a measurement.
{"formula": "ScPd5Pt6", "space_group": "Immm", "property": "optical response and colour of a metal", "method": {"name": "r²SCAN", "program": "dft", "known_error": "In our tests on 21 metals, its reflectance near 633 nm missed the measured one by 4 percentage points in the median, but by 19 to 28 in copper, TiN and AuAl₂, and in an earlier test by 38 in VN."}, "notes": ["The spectrum is that of independent particles, without local fields or spin–orbit coupling. The free electrons' damping isn't calculated, but taken as 0.1 eV. The transitions between bands are smeared by 0.1 eV, and their lifetimes, which would smooth peaks and dips, are left out.", "A reflectance is a flat surface's at normal incidence, and the colour is that of its mirror reflection in daylight. They and ε are means over polarisations. The film is free-standing and has that mean ε, and the sunlight is AM1.5G. The sphere is far smaller than the wavelength, and a value for a range is a mean over photon energy.", "The lowest plasmon is taken as the first energy at which ε₁ rises through zero with an ε₂ under 2, or under 5 if that zero is sharp."], "structure": {"cell": {"a": 3.912, "b": 7.979, "c": 11.77}, "sites": [["Sc", "2a", 0, 0, 0], ["Pd", "2d", 0.5, 0, 0.5], ["Pd", "4i", 0, 0, 0.3345], ["Pd", "4j", 0.5, 0, 0.165], ["Pt", "4h", 0, 0.2508, 0.5], ["Pt", "8l", 0, 0.2496, 0.1665]], "relaxed_in": "r²SCAN", "starting_structure": "a calculated one from the Alexandria database"}, "values": {"unscreened_plasma_energy_of_free_electrons_eV": 4.24, "least_unscreened_plasma_energy_over_polarisations_eV": 3.93, "polarisation_of_plasmon_and_onset": "along a", "lowest_plasmon_eV": null, "interband_onset_eV": null, "reflectance_percent": {"450 nm": 64, "550 nm": 65, "633 nm": 72, "650 nm": 73}, "permittivity_at_633_nm": {"ε1": -17, "ε2": 21}, "interband_ε2": {"0.5 eV": 135, "0.75 eV": 82, "1 eV": 58, "1.25 eV": 47, "1.5 eV": 35, "2 eV": 20, "3 eV": 13, "5 eV": 6.1}, "plasmonic_quality_−ε1/ε2_at_633_nm": 0.81, "colour_CIELAB": {"L*": 85, "a*": 3, "b*": 2, "C*": 4}, "sunlight_absorbed_by_an_opaque_piece_percent": 27, "daylight_through_a_10_nm_film_percent": 21, "width_of_hyperbolic_range_eV": 0.0, "absorption_of_a_small_sphere_in_water_um2_per_um3": {"400 to 700 nm": 14, "700 to 1350 nm": 2.8}, "mean_interband_ε2_from_800_to_2500_nm": 65}, "ground_state": {"method": "r²SCAN", "program": "dft", "energy_above_hull_meV_per_atom": 24, "magnetic_order": "none"}, "notes_on_the_results": {"notes": ["The free electrons' plasma energy is 4.24 eV (4.6 along a, 3.9 along b and 4.2 along c). The plasmon is given for light polarised along a, where the crystal conducts best. That polarisation's ε₁ first rises through zero at 8.26 eV, but with an ε₂ of 2.7 that is too damped to count as a plasmon. With such a loss a zero counts only if its width is under a fifth of its energy, and this one's width is more than that energy. That polarisation has no plasmon up to 24 eV.", "For light polarised along a, the ε₂ of the transitions between bands is already over 1 at 0.3 eV, the lowest energy that is looked at, so no onset is given.", "At 633 nm, depending on the polarisation, it reflects 76% along a, 67% along b and 74% along c, a contrast of 8 points by the unrounded values.", "The absorption of a small sphere of it in water has no strong, clear peak between 0.5 and 5 eV, but rises to 87 μm² per μm³ by 5 eV. The sphere's plasmon needs ε₁ near −3.5 and a small ε₂.", "From 7.75 eV to 8 eV, the highest that is looked at, ε₁ is negative for one polarisation and positive for another. But to count as hyperbolic it has to be larger in size than ε₂ in both, and no such range is 0.05 eV wide. Within that stretch it comes nearest at 7.99 eV, where ε is −0.20 + 2.8i along a, 0.09 + 3.1i along b and −0.03 + 2.8i along c."]}, "run_times": {"this_property": ["r²SCAN single point with independent-particle optics (12 atoms, 324 k-points, 162-point k-mesh for the optics, 223 bands, k·p interpolation between the k-points): 3.8 min on 4 vCPUs (Intel Xeon)."]}}